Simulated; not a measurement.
{"material": "amorphous Ba₀.₅Si₀.₅O₁.₂₉N₀.₁₄ on GaN", "family": "amorphous insulators on GaN and silicon carbide", "design": {"channel": "GaN", "host": "Ba", "guest": "Si", "share": 0.5, "nitrogen": 0.1}, "what": "one cell of amorphous Ba₀.₅Si₀.₅O₁.₂₉N₀.₁₄", "formula": "Ba21N6O54Si21", "method": "Quenched from the melt with the learned potential PET-MAD, which also gave the vibrations, and relaxed with its cell in r²SCAN (our DFT code). The gap with vibrations is from one snapshot, so its difference from the gap at rest is noisy. A gap is at Γ. It passes over one filled level for every 20 anions, and up to as many empty ones that are spread over fewer than ten atoms. The optical permittivity is from r²SCAN in VASP.", "check_against_measurements": {"summary": "Barriers for holes were compared with 18 photoemission values from three groups, mostly of simple oxides on GaN. A change of insulator within one group's values was 0.63 eV off, against 1.03 eV for predicting no change, but among the metal oxides alone it was hardly better than predicting no change. Barriers for electrons failed the same check (1.6 eV off, no better than no change), and oxynitrides, the interface's own dipole and the other properties are unchecked.", "properties": {"barrier for holes": {"bar": "missed, with an error in a change of 0.63 eV, where 0.5 was allowed and predicting no change gives 1.03", "least_change_taken_as_resolved": "0.65 eV"}}, "failed": {"barrier for electrons": "an error in a change of 1.63 eV, against a bar of 0.50 and 1.60 for predicting no change"}}, "known_limit": "Against 12 measured cases on GaN and SiC, ten of this method's conduction edges were within about 0.8 eV, as often high as low. MgO's was about 3 eV too low, and that of an oxide of Al and Ti 1.5 eV too high. So a change in the barrier for electrons between insulators was no better than predicting none.", "caveats": ["By our own rule, a cell is partly crystallised if its cations' strongest Bragg peak is over half a perfect crystal's. Glassy ones have 0.15 to 0.4 of it, and some lie between.", "The hybrid's gaps of these glasses can miss those of real films by about 2 eV either way. Silica's is 9.9 eV against a measured 8.9 (Afanas'ev and Stesmans, 2000), and MgO's barriers on GaN are 2.3 eV for holes and 0.1 for electrons, against a measured 1.2 and 2.8 (Supardan and colleagues, 2019)."], "quench_ps": 13.8, "partly_crystallised": false, "density_g_cm3": 4.13, "optical_permittivity_zz": 2.893, "gap_ev": {"r2scan": 3.357, "hse06": 4.218, "dielectric_dependent_pbe0": 5.729, "dielectric_dependent_pbe0_with_vibrations": 5.591}, "cations": {"Ba": {"anions_around": 6.048, "median_bond_angstrom": 2.757}, "Si": {"anions_around": 4.0, "median_bond_angstrom": 1.648}}, "largest_force_left_ev_angstrom": 0.034, "structure_from_learned_potential": {"lattice_angstrom": [[12.151, 0.0, 0.0], [0.0, 12.151, 0.0], [0.0, 0.0, 12.151]], "sites_fractional": [["Si", 0.9321, 0.3597, 0.7369], ["O", 0.1833, 0.2626, 0.3597], ["Si", 0.8946, 0.7834, 0.4218], ["O", 0.4178, 0.262, 0.1703], ["Si", 0.6332, 0.7549, 0.0109], ["O", 0.9979, 0.3844, 0.1086], ["N", 0.6141, 0.3803, 0.1821], ["O", 0.4445, 0.9955, 0.5719], ["O", 0.7442, 0.556, 0.4069], ["Si", 0.1122, 0.1701, 0.3007], ["Ba", 0.7933, 0.5374, 0.9103], ["Ba", 0.3761, 0.1506, 0.3852], ["O", 0.4176, 0.4801, 0.1992], ["O", 0.9065, 0.9889, 0.9284], ["Ba", 0.1662, 0.5029, 0.7587], ["O", 0.9845, 0.0899, 0.5598], ["O", 0.7365, 0.9856, 0.2045], ["Ba", 0.2892, 0.1794, 0.7676], ["Si", 0.9822, 0.9292, 0.0165], ["O", 0.2843, 0.9894, 0.0547], ["O", 0.9204, 0.4174, 0.3081], ["O", 0.0031, 0.2174, 0.2415], ["Si", 0.5055, 0.3526, 0.7088], ["Si", 0.8846, 0.1547, 0.6257], ["Ba", 0.6937, 0.1674, 0.8666], ["O", 0.2699, 0.9503, 0.7118], ["Ba", 0.619, 0.097, 0.6013], ["Ba", 0.7069, 0.3381, 0.3964], ["O", 0.2725, 0.1193, 0.5766], ["O", 0.1441, 0.6331, 0.9831], ["O", 0.9872, 0.7054, 0.3652], ["O", 0.9718, 0.8918, 0.4711], ["N", 0.8068, 0.8419, 0.3232], ["O", 0.6514, 0.18, 0.0675], ["Si", 0.1874, 0.0754, 0.0718], ["Ba", 0.608, 0.605, 0.2547], ["O", 0.2158, 0.5466, 0.248], ["Ba", 0.9654, 0.2179, 0.9728], ["Ba", 0.1407, 0.7766, 0.602], ["Si", 0.7552, 0.977, 0.3417], ["Si", 0.2739, 0.5924, 0.9739], ["O", 0.503, 0.2352, 0.7736], ["Ba", 0.2256, 0.3451, 0.1345], ["N", 0.829, 0.7258, 0.5305], ["O", 0.6106, 0.3408, 0.6108], ["Si", 0.7982, 0.8655, 0.1827], ["Si", 0.3365, 0.5903, 0.2132], ["Ba", 0.9513, 0.5227, 0.4778], ["Ba", 0.8424, 0.8704, 0.7508], ["O", 0.9152, 0.8713, 0.1198], ["O", 0.597, 0.6796, 0.5132], ["O", 0.8101, 0.0634, 0.6861], ["O", 0.2663, 0.9046, 0.4943], ["O", 0.8586, 0.0534, 0.3824], ["O", 0.0643, 0.0176, 0.0756], ["O", 0.795, 0.3806, 0.7375], ["O", 0.4067, 0.9679, 0.2862], ["O", 0.7332, 0.5405, 0.6173], ["N", 0.5398, 0.8561, 0.9857], ["O", 0.695, 0.767, 0.8847], ["O", 0.7168, 0.7813, 0.1185], ["O", 0.7347, 0.3567, 0.9902], ["Si", 0.6841, 0.4347, 0.682], ["Ba", 0.5064, 0.4441, 0.9841], ["O", 0.8149, 0.2761, 0.1769], ["Si", 0.6984, 0.2986, 0.1062], ["O", 0.2805, 0.4605, 0.9665], ["O", 0.9357, 0.6631, 0.9854], ["Si", 0.7216, 0.6359, 0.5137], ["Si", 0.5873, 0.8594, 0.8506], ["O", 0.3927, 0.68, 0.292], ["O", 0.6444, 0.9689, 0.8033], ["Si", 0.9337, 0.3304, 0.2115], ["O", 0.5001, 0.8075, 0.7672], ["O", 0.1806, 0.1769, 0.9863], ["O", 0.1946, 0.1205, 0.2024], ["O", 0.3318, 0.6419, 0.0855], ["O", 0.0029, 0.4183, 0.6439], ["O", 0.3832, 0.3851, 0.6682], ["O", 0.648, 0.0005, 0.4112], ["Ba", 0.3238, 0.8525, 0.8938], ["Ba", 0.2364, 0.8801, 0.2723], ["O", 0.0513, 0.7007, 0.7931], ["O", 0.814, 0.2325, 0.5484], ["Si", 0.311, 0.9909, 0.5892], ["N", 0.4823, 0.3441, 0.3764], ["Ba", 0.452, 0.6295, 0.6784], ["O", 0.9739, 0.3963, 0.8561], ["Ba", 0.5058, 0.0353, 0.1222], ["Ba", 0.4879, 0.8457, 0.4325], ["Si", 0.0437, 0.7064, 0.9248], ["Ba", 0.0132, 0.5946, 0.1801], ["N", 0.58, 0.4585, 0.7724], ["O", 0.2421, 0.6005, 0.5925], ["O", 0.9431, 0.2238, 0.7303], ["O", 0.0775, 0.057, 0.3676], ["Ba", 0.3016, 0.4377, 0.4592], ["O", 0.0659, 0.8355, 0.9648], ["O", 0.3242, 0.6426, 0.8629], ["Si", 0.4867, 0.3547, 0.2398], ["Si", 0.9731, 0.0238, 0.4455], ["O", 0.6095, 0.6262, 0.0316]]}, "structure_after_r2scan": {"lattice_angstrom": [[11.824, 0.342, 0.413], [0.342, 11.832, 0.15], [0.413, 0.15, 12.735]], "sites_fractional": [["Si", 0.9478, 0.3658, 0.711], ["O", 0.1676, 0.2506, 0.3621], ["Si", 0.8697, 0.7675, 0.4124], ["O", 0.4255, 0.2523, 0.1891], ["Si", 0.64, 0.7624, 0.0293], ["O", 0.0175, 0.366, 0.1134], ["N", 0.6228, 0.3729, 0.1767], ["O", 0.4468, 0.8657, 0.5792], ["O", 0.7613, 0.4993, 0.4532], ["Si", 0.0902, 0.1709, 0.3044], ["Ba", 0.8077, 0.5529, 0.8879], ["Ba", 0.3733, 0.1554, 0.3938], ["O", 0.419, 0.4752, 0.201], ["O", 0.8825, 0.04, 0.938], ["Ba", 0.186, 0.5052, 0.7569], ["O", 0.9787, 0.053, 0.5608], ["O", 0.7163, 0.0118, 0.2244], ["Ba", 0.2839, 0.1731, 0.7469], ["Si", 0.955, 0.96, 0.0139], ["O", 0.2699, 0.9709, 0.0792], ["O", 0.8608, 0.4377, 0.2545], ["O", 0.9697, 0.2395, 0.2849], ["Si", 0.5027, 0.3366, 0.7113], ["Si", 0.898, 0.1637, 0.6112], ["Ba", 0.6998, 0.1988, 0.8503], ["O", 0.2602, 0.924, 0.7082], ["Ba", 0.5835, 0.0171, 0.6388], ["Ba", 0.7054, 0.2889, 0.409], ["O", 0.3649, 0.0759, 0.5899], ["O", 0.1592, 0.6935, 0.9776], ["O", 0.9511, 0.6755, 0.349], ["O", 0.9597, 0.8679, 0.4527], ["N", 0.7893, 0.8515, 0.3235], ["O", 0.6452, 0.191, 0.0436], ["Si", 0.1782, 0.0742, 0.0743], ["Ba", 0.6707, 0.5621, 0.2591], ["O", 0.2059, 0.5466, 0.2451], ["Ba", 0.978, 0.2411, 0.9586], ["Ba", 0.1249, 0.7777, 0.6039], ["Si", 0.7372, 0.9895, 0.3536], ["Si", 0.2752, 0.6076, 0.9799], ["O", 0.5001, 0.2051, 0.7526], ["Ba", 0.2369, 0.3427, 0.1401], ["N", 0.7839, 0.7249, 0.5131], ["O", 0.6083, 0.3499, 0.6087], ["Si", 0.7791, 0.8863, 0.1927], ["Si", 0.3311, 0.5888, 0.2134], ["Ba", 0.9782, 0.4421, 0.4361], ["Ba", 0.8671, 0.9159, 0.7752], ["O", 0.892, 0.897, 0.1156], ["O", 0.5754, 0.6289, 0.4803], ["O", 0.793, 0.102, 0.6699], ["O", 0.2514, 0.9131, 0.4958], ["O", 0.8417, 0.0554, 0.3983], ["O", 0.0497, 0.032, 0.0628], ["O", 0.8057, 0.3897, 0.7125], ["O", 0.4079, 0.9742, 0.2885], ["O", 0.6861, 0.5653, 0.6449], ["N", 0.5364, 0.8594, 0.998], ["O", 0.7167, 0.7803, 0.9092], ["O", 0.6995, 0.8012, 0.1379], ["O", 0.7499, 0.3721, 0.9855], ["Si", 0.676, 0.4343, 0.6853], ["Ba", 0.5151, 0.4689, 0.9929], ["O", 0.828, 0.2519, 0.1411], ["Si", 0.7053, 0.2962, 0.0893], ["O", 0.2512, 0.4767, 0.976], ["O", 0.9429, 0.6566, 0.9902], ["Si", 0.707, 0.6091, 0.5163], ["Si", 0.6049, 0.8746, 0.8766], ["O", 0.3769, 0.6766, 0.2927], ["O", 0.6661, 0.9864, 0.8344], ["Si", 0.9174, 0.3283, 0.1961], ["O", 0.5273, 0.8414, 0.785], ["O", 0.2017, 0.1693, 0.9839], ["O", 0.1607, 0.1322, 0.1931], ["O", 0.3315, 0.6412, 0.0897], ["O", 0.0252, 0.432, 0.6259], ["O", 0.3762, 0.3767, 0.68], ["O", 0.6267, 0.0198, 0.4264], ["Ba", 0.3258, 0.8618, 0.9043], ["Ba", 0.2386, 0.8801, 0.2836], ["O", 0.0422, 0.705, 0.7981], ["O", 0.8805, 0.259, 0.5234], ["Si", 0.3277, 0.9431, 0.592], ["N", 0.4941, 0.3424, 0.3724], ["Ba", 0.4656, 0.6726, 0.6874], ["O", 0.9806, 0.4018, 0.8259], ["Ba", 0.4993, 0.0497, 0.1202], ["Ba", 0.5173, 0.826, 0.3918], ["Si", 0.0371, 0.7231, 0.9226], ["Ba", 0.0123, 0.5945, 0.1696], ["N", 0.5779, 0.4214, 0.7883], ["O", 0.2688, 0.6266, 0.6153], ["O", 0.9664, 0.2238, 0.7065], ["O", 0.0623, 0.0473, 0.3615], ["Ba", 0.3885, 0.5084, 0.4673], ["O", 0.0183, 0.8618, 0.939], ["O", 0.3586, 0.6439, 0.8815], ["Si", 0.4948, 0.3502, 0.2418], ["Si", 0.9609, 0.0054, 0.4443], ["O", 0.6341, 0.6284, 0.0472]]}, "run_times": ["r²SCAN and HSE06 on the channel's crystal in our DFT code (4 atoms): 11 s on 16 vCPUs (Intel Xeon).", "melt, quench and vibrations of the glass with PET-MAD, 6 runs (102 atoms): 1,307 to 1,697 s each on 4 vCPUs (AMD EPYC).", "r²SCAN relaxation of the glass in our DFT code, 6 runs (102 atoms): 195 to 742 s each on 16 vCPUs (Intel Xeon).", "levels of the glass in our DFT code, once with HSE06 and twice with dielectric-dependent PBE0, 6 runs (102 atoms): 338 to 494 s each on 16 vCPUs (Intel Xeon).", "melt and quench of the insulator on the channel with PET-MAD, 10 runs (288 atoms): 1,045 to 1,647 s each on 16 vCPUs (AMD EPYC).", "r²SCAN relaxation of the stack in our DFT code, 10 runs (378 atoms): 562 to 1,182 s each on 16 vCPUs (AMD EPYC, Intel Xeon)."]}